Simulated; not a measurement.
{"title": "Selective deposition: the packing of a layer of imidazole on bare W(110)", "series": [{"series": "Selective deposition: a layer of imidazole on each surface", "what_changes": "the surface"}, {"series": "Selective deposition: a layer of each inhibitor on bare W(110)", "what_changes": "the inhibitor"}], "layer": "a layer of C₃H₃N₂ from imidazole, held by C–W and N–W bonds", "equation": "imidazole → C₃H₃N₂* + ½ H₂", "notation": "A star marks what is bound to the surface.", "method": {"slab": "The slab was cut from the bulk crystal, with 4 atomic layers. The lowest 2 are held at the bulk's places. Its pattern was then repeated in a wider cell. For this record DFT relaxed all but the 42 held atoms of the slab's 84 (W₈₄), in a periodic cell of 12.94 by 12.94 Å at 118° (1.48 nm²) that is 25 Å high.", "dft": "Plane-wave PAW DFT, with a cutoff of 510 eV (around which the plane waves fade out), a 2×2 mesh of k-points shifted from Γ by 0.5 and 0.5 of a step, Gaussian smearing of 0.2 eV and a dipole correction. Each gas is one molecule in a box, at the same cutoff. Structures were converged on r²SCAN+rVV10's own forces, nearly always to 0.04 eV/Å, and to 0.1 unless a doubt says otherwise, by our optimiser, in which a learned potential only chooses the next point. Each energy is then a single point with a search for lower electronic states, magnetic ones included. The values in optB88-vdW, rev-vdW-DF2 and RPBE are such single points on r²SCAN+rVV10's structures, and not those methods' own minima or saddles. RPBE has no dispersion term, so can put a state that dispersion binds, as it does a large adsorbed molecule, far too high.", "form": "Its form is the product of a first reaction on the clean face: scission of one of its C–H bonds. Our rule on r²SCAN+rVV10's rates picked it as the likeliest to last, of the forms that were calculated. The hydrogen that it leaves on the face is taken to go as H₂, with no barrier calculated. The fragment may well go on to lose more, which this layer leaves out.", "search": "Molecules were added one at a time, from 981 starts in all, which the potential PET-MAD (PET-MAD-S 1.6, learned from r²SCAN without spin), with D3(BJ) added, relaxed and ranked. The molecules could change their sites, and evenly spaced starts were tried too. The best were also annealed from 450 K with a second learned potential. At each listed coverage DFT took a few steps from the best few of each search, and relaxed the lowest. A lower packing may exist.", "lower_forms": "In r²SCAN+rVV10, the search for a precursor's reactions on this layer found the cell with 9 molecules 0.11 eV lower. DFT relaxed each such form, in which molecules or protons have moved. The energies below are the lowest forms', but the structures, their other properties and the run times are the first search's. RPBE wasn't run on all those forms, so some energies lack it."}, "known_errors": ["This method's transition states missed our check against measurements: r²SCAN+rVV10 put 18 of 19, mostly of small molecules on silicon and metals, lower against the gas than experiments do, and was off by 0.38 eV on average (76% of their mean size, or 3.7 decades in a rate at 250 °C), and rev-vdW-DF2 by 0.30 eV (59%). A second check judged r²SCAN+rVV10's mean errors by pass marks that we fixed beforehand. Its measurements are mostly of small molecules, and its desorptions mostly of weakly bound ones, near 200 K. The 55 free-energy barriers to desorption from metals were 22% off, mostly too high, which passes, but is no better than guessing one value for all (rev-vdW-DF2 was 30% off, mostly too low, and misses). Without Au and Ag r²SCAN+rVV10's error is 32%, which would miss. The 31 on bare oxides and graphite were 18% off, which passes (rev-vdW-DF2 was 29% off, and misses). The 20 prefactors of desorption were 1.5 decades off, mostly too high, which only just passes, but is no better than guessing one value for all. The 16 free-energy barriers to a first reaction on metals were 26% off, mostly too low, which misses (rev-vdW-DF2 was 26% off, mostly too low, and misses). The 14 free-energy barriers to a layer's decomposition on metals were 51% off, mostly too high, which misses, and is no better than guessing one value for all (rev-vdW-DF2 was 50% off, and misses). The worst was four times too high, in a perfect layer that left its fragments no free site, and 3 more layers gave no value. The 10 chances that a precursor reacts at a collision were 4.2 decades off, too high in 8, which misses, and is no better than guessing one value for all (rev-vdW-DF2 was 4.0 decades off, too high in 8, and misses). About half of those references are our estimates from the dose that saturates a face, whereas the calculation is for its best site. The 12 chances that H₂ or CH₄ reacts at a collision with a metal were 1.6 decades off, too high in 12, which passes (rev-vdW-DF2 was 1.0 decades off, too high in 10, and passes). The 43 full layers' densities were 27% off, which misses. On metals the outcome was right for 42 of 43 molecules that react on heating, and 18 of 27 that leave whole, which misses. Another 5 of its slowest cases hadn't ended. No rate was checked for a precursor of Mo, Ru or Hf, on a native oxide, or for any precursor on a layer.", "Of 30 random early layers that were searched again, twice as hard and from another seed, 28 (nine on conductors) were compared in r²SCAN+rVV10, as the other two had since been given another form. The full layer's count changed in 10 (36%), by one molecule in seven and by two in three, so its density is rough. At the same coverage the mean energy of adding moved by 0.05 eV on average (4% of its mean size), either way. The first molecule's moved by over 0.1 eV in five, and by 0.69 eV (32%) at most.", "Every molecule takes one form, that of the first on the clean face, and counts only if it lies about as close to the face as that. Later reactions, such as further bonds to the face or cross-links, are left out, as are the barriers to adding each molecule. The cell holds a whole number of molecules, so the density comes in steps of 0.67 per nm². A real layer has disorder and gaps that so small a cell can't show.", "Energies are electronic ones, extrapolated to no smearing, with no zero-point, thermal or entropy terms and no spin–orbit coupling. They hold for this slab and coverage, and the slab's size wasn't varied for this case.", "These are calculated steps on ideal slabs, and no forecast of whether or where a film grows, even where the methods agree. A rule that we built on such steps called 22 of 50 published cases of selective deposition rightly (44%), where always saying “no selectivity” gets 25."], "coverages": {"about": "An energy of adding is the equation's, for each molecule that was added since the row before, and is negative where that is favourable. Heights are those of each molecule's top atom above the clean face's four highest heavy atoms. The hidden share and the widest opening (a circle's diameter) are of the molecules' van der Waals spheres, seen from straight above. The spacing is the mean distance to the nearest molecule's foot. Charges are Bader's, for each molecule's largest fragment. All but the energies are r²SCAN+rVV10's.", "in_order": [{"molecules": 0, "per_nm2": 0.0, "dipole_e_Å": 0.07, "work_function_eV": 4.96}, {"molecules": 1, "per_nm2": 0.7, "energy_of_adding_eV": {"r²SCAN+rVV10": -2.39, "rev-vdW-DF2": -2.13, "optB88-vdW": -2.07, "RPBE": -1.07}, "bonds_to_the_face": {"C–W": {"for_each_molecule": 3.0, "mean_Å": 2.34}, "N–W": {"for_each_molecule": 3.0, "mean_Å": 2.35}}, "heights_Å": [4.9], "spacing_Å": 12.9, "hidden_share": 0.13, "widest_opening_Å": 10.0, "charge_e": -0.84, "dipole_e_Å": 0.83, "work_function_eV": 4.01}, {"molecules": 2, "per_nm2": 1.3, "bonds_to_the_face": {"C–W": {"for_each_molecule": 3.0, "mean_Å": 2.33}, "N–W": {"for_each_molecule": 3.0, "mean_Å": 2.34}}, "heights_Å": [4.9, 4.9], "spacing_Å": 5.5, "hidden_share": 0.26, "widest_opening_Å": 8.2, "charge_e": -0.9, "dipole_e_Å": 1.43, "work_function_eV": 3.29}, {"molecules": 3, "per_nm2": 2.0, "bonds_to_the_face": {"C–W": {"for_each_molecule": 3.0, "mean_Å": 2.32}, "N–W": {"for_each_molecule": 3.0, "mean_Å": 2.34}}, "heights_Å": [4.8, 4.8, 4.9], "spacing_Å": 5.3, "hidden_share": 0.38, "widest_opening_Å": 6.4, "charge_e": -0.94, "dipole_e_Å": 1.89, "work_function_eV": 2.72}, {"molecules": 4, "per_nm2": 2.7, "bonds_to_the_face": {"C–W": {"for_each_molecule": 3.0, "mean_Å": 2.32}, "N–W": {"for_each_molecule": 3.0, "mean_Å": 2.33}}, "heights_Å": [4.8, 4.8, 4.8, 4.8], "spacing_Å": 5.3, "hidden_share": 0.51, "widest_opening_Å": 3.7, "charge_e": -0.98, "dipole_e_Å": 2.25, "work_function_eV": 2.28}, {"molecules": 5, "per_nm2": 3.4, "bonds_to_the_face": {"C–W": {"for_each_molecule": 2.8, "mean_Å": 2.32}, "N–W": {"for_each_molecule": 2.8, "mean_Å": 2.32}}, "heights_Å": [4.8, 4.8, 4.8, 4.9, 4.9], "spacing_Å": 4.5, "hidden_share": 0.63, "widest_opening_Å": 3.6, "charge_e": -0.96, "dipole_e_Å": 2.47, "work_function_eV": 2.02}, {"molecules": 6, "per_nm2": 4.0, "bonds_to_the_face": {"C–W": {"for_each_molecule": 2.5, "mean_Å": 2.31}, "N–W": {"for_each_molecule": 2.5, "mean_Å": 2.31}}, "heights_Å": [4.8, 4.8, 4.8, 4.8, 4.8, 5.2], "spacing_Å": 4.1, "hidden_share": 0.75, "widest_opening_Å": 3.2, "charge_e": -0.93, "dipole_e_Å": 2.6, "work_function_eV": 1.86}, {"molecules": 7, "per_nm2": 4.7, "bonds_to_the_face": {"C–W": {"for_each_molecule": 2.4, "mean_Å": 2.31}, "N–W": {"for_each_molecule": 2.4, "mean_Å": 2.3}}, "heights_Å": [4.8, 4.8, 4.8, 4.8, 4.9, 4.9, 5.2], "spacing_Å": 4.0, "hidden_share": 0.86, "widest_opening_Å": 1.5, "charge_e": -0.93, "dipole_e_Å": 2.78, "work_function_eV": 1.66}, {"molecules": 8, "per_nm2": 5.4, "bonds_to_the_face": {"C–W": {"for_each_molecule": 2.1, "mean_Å": 2.31}, "N–W": {"for_each_molecule": 2.0, "mean_Å": 2.27}}, "heights_Å": [4.8, 4.8, 4.8, 4.9, 4.9, 5.1, 5.3, 5.3], "spacing_Å": 3.7, "hidden_share": 0.94, "widest_opening_Å": 1.2, "charge_e": -0.87, "dipole_e_Å": 2.8, "work_function_eV": 1.64}, {"molecules": 9, "per_nm2": 6.1, "is": "the full layer", "energy_of_adding": "In r²SCAN+rVV10 it's -0.48 eV between the first search's packings, and -0.59 between the lowest forms found. What lowered one of the two cells may lower the other too, so it probably lies between those.", "bonds_to_the_face": {"C–W": {"for_each_molecule": 1.7, "mean_Å": 2.29}, "N–W": {"for_each_molecule": 1.3, "mean_Å": 2.24}}, "heights_Å": [4.5, 4.9, 4.9, 5.1, 5.2, 5.3, 5.3, 5.3, 5.3], "spacing_Å": 3.9, "hidden_share": 0.98, "widest_opening_Å": 0.6, "charge_e": -0.74, "dipole_e_Å": 2.66, "work_function_eV": 1.79}, {"molecules": 10, "per_nm2": 6.7, "is": "one more than the full layer", "energy_of_adding": "In r²SCAN+rVV10 it's +0.87 eV between the first search's packings, and +0.98 between the lowest forms found. What lowered one of the two cells may lower the other too, so it probably lies between those.", "bonds_to_the_face": {"C–W": {"for_each_molecule": 1.4, "mean_Å": 2.26}, "N–W": {"for_each_molecule": 1.0, "mean_Å": 2.19}}, "heights_Å": [5.0, 5.1, 5.1, 5.1, 5.3, 5.3, 5.3, 5.3, 5.3, 5.3], "spacing_Å": 3.5, "hidden_share": 0.99, "widest_opening_Å": 0.6, "charge_e": -0.69, "dipole_e_Å": 2.79, "work_function_eV": 1.64}]}, "full_layer": {"criterion": "By our own criterion the layer is full once further molecules would each gain over 2.0 eV less than the first, on average. That is, roughly and within bounds of our own, how much more weakly a molecule could bind and still be taken up and stay at 200 °C.", "molecules": 9, "per_nm2": 6.1, "count_by_each_method_among_the_listed_coverages": {"r²SCAN+rVV10": 9, "rev-vdW-DF2": 9, "optB88-vdW": 9}}, "values": [{"quantity": "the energy of adding the first molecule", "eV": {"r²SCAN+rVV10": -2.39, "rev-vdW-DF2": -2.13, "optB88-vdW": -2.07, "RPBE": -1.07}, "agreement": "The slab's 3 methods with dispersion agree on the sign, and span 0.32 eV, or 13% of r²SCAN+rVV10's value. RPBE, without dispersion, has the same sign as r²SCAN+rVV10."}, {"quantity": "the mean energy of adding a molecule, up to the full layer", "eV": {"r²SCAN+rVV10": -1.8, "rev-vdW-DF2": -1.62, "optB88-vdW": -1.64}, "agreement": "The slab's 3 methods with dispersion agree on the sign, and span 0.18 eV, or 10% of r²SCAN+rVV10's value."}], "notes": ["On a 3×3 mesh of k-points, r²SCAN+rVV10 moves the first molecule's energy by -0.13 eV (5%).", "On a 3×3 mesh of k-points, r²SCAN+rVV10 moves the full layer's mean energy by -0.01 eV (0%)."], "structure": {"about": "The full layer as r²SCAN+rVV10 relaxed it, in Å, without the hydrogens on carbon. The vacuum lies along +z.", "cell_in_the_plane": [[12.94, 0.0], [-5.99, 11.47]], "molecules": ["C -5.86 8.48 16.13; C -5.85 7.34 16.87; N -5.73 6.31 15.96; C -5.64 6.80 14.69; N -5.74 8.15 14.81; H -5.61 5.33 16.21", "C -2.28 -0.92 16.09; C -2.48 0.18 16.88; N -2.70 1.22 16.00; C -2.65 0.79 14.71; N -2.38 -0.54 14.78; H -2.89 2.17 16.27", "C 0.12 11.89 15.65; C 0.99 11.33 16.52; N 1.73 10.39 15.83; C 1.37 10.39 14.49; N 0.32 11.30 14.41; H 2.61 10.02 16.15", "C 4.45 4.04 15.54; C 3.88 3.18 16.41; N 3.22 2.23 15.68; C 3.33 2.44 14.31; N 4.12 3.65 14.24; H 2.73 1.44 16.07", "C -0.27 5.25 16.11; C 0.17 4.17 16.82; N 0.31 3.16 15.89; C -0.03 3.59 14.64; N -0.39 4.90 14.79; H 0.65 2.23 16.08", "C 7.77 3.33 16.15; C 8.81 3.83 16.90; N 9.75 4.25 15.98; C 9.32 4.02 14.70; N 8.08 3.47 14.83; H 10.64 4.68 16.19", "C 3.95 7.18 15.97; C 2.68 6.82 16.32; N 1.88 7.23 15.29; C 2.62 7.91 14.34; N 3.93 7.80 14.76; H 0.88 7.11 15.19", "C -2.75 7.51 16.20; C -1.76 8.15 16.89; N -0.83 8.53 15.93; C -1.25 8.10 14.69; N -2.44 7.49 14.87; H 0.03 9.03 16.09", "C 0.80 0.18 15.96; C 1.85 -0.32 16.69; N 2.75 -0.81 15.78; C 2.25 -0.72 14.50; N 1.04 -0.05 14.62; H 3.60 -1.31 16.01"], "atoms_of_the_face_that_they_are_bonded_to": "W 2.29 3.85 12.62; W 2.09 6.53 12.57; W -0.59 8.20 12.65; W -0.77 10.91 12.60; W 5.04 2.21 12.60; W 4.81 4.93 12.62; W 4.63 7.66 12.67; W 1.93 9.28 12.76; W 7.72 0.58 12.65; W 7.50 3.25 12.73; W 7.30 5.99 12.69; W 4.49 10.37 12.67; W 10.25 1.65 12.72; W 10.03 4.39 12.69; W -3.11 7.08 12.75; W 7.15 8.76 12.71; W 0.04 0.01 12.68; W -0.21 2.72 12.67; W -0.40 5.51 12.69; W -3.27 9.86 12.62; W 2.54 1.13 12.76"}, "run_times": ["search for a layer's packing with the learned potential PET-MAD and D3(BJ), 11 runs (92 to 172 atoms): 203 to 849 s each on 32 vCPUs (AMD EPYC).", "r²SCAN+rVV10 relaxation, with the learned potential PET-MAD choosing the steps, 3 runs (84 to 148 atoms): 91 to 889 s each on 16 vCPUs (AMD EPYC, Intel Xeon).", "r²SCAN+rVV10 single point, with a search for lower electronic states, 15 runs (84 to 164 atoms): 745 to 3,123 s each on 16 vCPUs (AMD EPYC, Intel Xeon).", "anneals by molecular dynamics, and relaxations with a learned potential, and not DFT, 10 runs (92 to 164 atoms): 113 to 186 s each on one shared H100.", "r²SCAN+rVV10 start of a relaxation, with the learned potential PET-MAD choosing the steps, 50 runs (92 to 164 atoms): 101 to 1,739 s each on 16 vCPUs (AMD EPYC, Intel Xeon).", "r²SCAN+rVV10 relaxation of a molecule in the DFT code, with the learned potential PET-MAD choosing the steps, 2 runs (2 to 9 atoms): 13 to 62 s each on 8 vCPUs (AMD EPYC, Intel Xeon).", "r²SCAN+rVV10 single point of a molecule in the DFT code, with a search for lower electronic states, 2 runs (2 to 9 atoms): 14 to 71 s each on 8 vCPUs (AMD EPYC, Intel Xeon).", "search for a layer's weakest molecule with the learned potential PET-MAD and D3(BJ) (156 atoms): 69 s on 16 vCPUs (Intel Xeon).", "rev-vdW-DF2 single point, with a search for lower electronic states, 12 runs (84 to 164 atoms): 358 to 1,475 s each on 16 vCPUs (AMD EPYC, Intel Xeon).", "optB88-vdW single point, with a search for lower electronic states, 12 runs (84 to 164 atoms): 364 to 2,074 s each on 16 vCPUs (AMD EPYC, Intel Xeon).", "RPBE single point, with a search for lower electronic states, 12 runs (84 to 164 atoms): 306 to 1,349 s each on 16 vCPUs (AMD EPYC, Intel Xeon).", "rev-vdW-DF2 single point of a molecule in the DFT code, with a search for lower electronic states, 2 runs (2 to 9 atoms): 14 to 18 s each on 8 vCPUs (AMD EPYC).", "optB88-vdW single point of a molecule in the DFT code, with a search for lower electronic states, 2 runs (2 to 9 atoms): 14 to 19 s each on 8 vCPUs (AMD EPYC).", "RPBE single point of a molecule in the DFT code, with a search for lower electronic states, 2 runs (2 to 9 atoms): 7 to 11 s each on 8 vCPUs (AMD EPYC).", "r²SCAN+rVV10 single point, with a search for lower electronic states (156 atoms): 2,063 s on 32 vCPUs (Intel Xeon)."]}